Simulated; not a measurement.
{"formula": "MgHgSi2As4", "space_group": "I-4", "property": "Raman spectrum", "method": {"name": "harmonic modes at Γ, from force constants, Born charges and Raman tensors by perturbation theory in r²SCAN, with Placzek's formula for a powder's areas at 532 nm and 300 K, off resonance", "program": "The DFT code, with our own scripts for the modes, their symmetries and their areas", "known_error": "In our tests on 40 insulators, half of 110 measured Raman lines were met within 1.4%, and nine in ten within 7%; the line of largest area was the one that is measured strongest in 8 of 10 crystals (whose spectra we took from memory), and no efficiency was set against a measured one."}, "notes": ["Strongest means of largest area. Widths aren't calculated, and a narrow line may stand taller.", "Only a few kinds of bond are examined in naming a mode's motion, so it may also stretch others.", "Stability away from Γ wasn't calculated.", "The values leave out spin–orbit coupling."], "caution": "Some of these results are doubtful; see the notes after them.", "structure": {"cell": {"a": 5.901, "c": 10.878}, "sites": [["Mg", "2a", 0, 0, 0], ["Hg", "2c", 0, 0.5, 0.25], ["Si", "2b", 0, 0, 0.5], ["Si", "2d", 0, 0.5, 0.75], ["As", "8g", 0.2115, 0.2543, 0.6225]], "relaxed_in": "r²SCAN", "starting_structure": "a calculated one from the Open Quantum Materials Database"}, "values": {"lines_allowed_by_symmetry": 15, "strongest_line_cm-1": 54, "strongest_line_percent_of_area": 42, "strongest_line_efficiency_1e-9_per_cm_per_sr": 3200, "total_efficiency_1e-9_per_cm_per_sr": 7600, "lines": [{"frequency_cm-1": 48, "symmetry": "E", "area_percent_of_strongest": null, "kinetic_energy_and_motion": "As 44%, Hg 43%"}, {"frequency_cm-1": 54, "symmetry": "B", "area_percent_of_strongest": 100, "kinetic_energy_and_motion": "Hg 56%, As 30%"}, {"frequency_cm-1": 125, "symmetry": "E", "area_percent_of_strongest": 54, "kinetic_energy_and_motion": "As 71%"}, {"frequency_cm-1": 127, "symmetry": "B", "area_percent_of_strongest": 16, "kinetic_energy_and_motion": "As 59%, Mg 30%"}, {"frequency_cm-1": 167, "symmetry": "E", "area_percent_of_strongest": "<1", "kinetic_energy_and_motion": "As 78%, Hg 15%"}, {"frequency_cm-1": 179, "symmetry": "A", "area_percent_of_strongest": 7, "kinetic_energy_and_motion": "As 100%"}, {"frequency_cm-1": 190, "symmetry": "B", "area_percent_of_strongest": 26, "kinetic_energy_and_motion": "As 86%"}, {"frequency_cm-1": 194, "symmetry": "A", "area_percent_of_strongest": 2, "kinetic_energy_and_motion": "As 100%"}, {"frequency_cm-1": 220, "symmetry": "A", "area_percent_of_strongest": 4, "kinetic_energy_and_motion": "As 100%"}, {"frequency_cm-1": 283, "symmetry": "B", "area_percent_of_strongest": "<1", "kinetic_energy_and_motion": "Mg 62%, As 38%"}, {"frequency_cm-1": 292, "symmetry": "E", "area_percent_of_strongest": 3, "kinetic_energy_and_motion": "Mg 79%, As 18%"}, {"frequency_cm-1": 364, "symmetry": "B", "area_percent_of_strongest": 4, "kinetic_energy_and_motion": "Si 75%, As 24%; stretches Si–As"}, {"frequency_cm-1": 369, "symmetry": "E", "area_percent_of_strongest": 7, "kinetic_energy_and_motion": "Si 82%, As 18%; stretches Si–As"}, {"frequency_cm-1": 386, "symmetry": "B", "area_percent_of_strongest": 7, "kinetic_energy_and_motion": "Si 89%; stretches Si–As"}, {"frequency_cm-1": 388, "symmetry": "E", "area_percent_of_strongest": 7, "kinetic_energy_and_motion": "Si 79%, As 20%; stretches Si–As"}], "optical_modes_by_where_symmetry_allows_them": {"Raman": "3A", "Raman and infrared": "6B + 6E"}, "mean_electronic_permittivity": 11.53}, "ground_state": {"method": "r²SCAN", "program": "dft", "energy_above_hull_meV_per_atom": 17, "magnetic_order": "none"}, "notes_on_the_results": {"notes": ["Its lines under 50 cm⁻¹ aren't counted among the strongest, in the shares or in the efficiencies. They lie close to the laser's own line, and their areas go nearly as the inverse square of an unsure frequency. As calculated, and in percent of the strongest line above 50 cm⁻¹, the area is 51 at 48 cm⁻¹.", "In the vibration at 54 cm⁻¹, with the largest move of an atom taken as 0.1 Å, the first-order changes of length include −0.04 to +0.04 Å for Hg–As (2.66 Å long).", "With a least direct gap of only 1.14 eV in r²SCAN, the Raman strengths are rough, and in our test a gap of 1.2 eV gave ZnO the wrong strongest line. They grow fast as a gap narrows, so any error in the gap shows in them, and a laser of 2.33 eV that is near the real gap, or above it, gives other strengths, by resonance.", "Polar modes are given at their transverse frequencies, with only the Raman area that is scattered within about 15 cm⁻¹ of those. Their longitudinal and oblique waves scatter at other frequencies, up to 403 cm⁻¹, and are left out of the lines, the total and the shares.", "The remaining notes are on the crystal's structure and ground state.", "Without spin–orbit coupling, a narrow gap in r²SCAN of a compound of Sb, Te, Hg or Tl can be too wide as well as too narrow."]}, "run_times": {"this_property": ["r²SCAN DFPT Γ-point phonons, permittivity and Born charges with their ground state (8 atoms, 128 k-points, 9×9×9 k-mesh for the density and further k-points of its own for the field's response): 1.9 min on 16 vCPUs (AMD EPYC).", "r²SCAN DFPT Raman tensors and χ⁽²⁾ with their ground state (8 atoms, 4×4×4 k-mesh, 11×11×11 k-mesh for the density and further k-points of its own for the field's response): 14 min on 16 vCPUs (AMD EPYC).", "Together these used 4.4 vCPU-hours."]}}